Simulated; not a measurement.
{"formula": "CaBiO3", "space_group": "R-3", "property": "orbital make-up of the electronic states", "method": {"name": "r²SCAN, with Löwdin's projections of the states", "program": "our DFT code", "known_error": "In our tests on 61 crystals, our DFT code and VASP agreed within 0.05 eV on a centre and 1 point on a share nine times in ten, but another choice of orbitals often changes a share by 10 to 60% of itself, and typically moves a centre by 0.1 eV, or by 0.3 for an early metal's d and 0.7 for a metal's p."}, "notes": ["Our DFT code projects the states on free atoms' orbitals, made orthogonal by Löwdin's method, and our own script averages over energy, so counts and shares are approximate.", "A shell's centre is the mean energy of the middle 80% of its filled states, over all its element's atoms, and its marks are the means around their 10% and 90% points. Its count includes its share of the bonds, so a formally empty shell has one too.", "What a shell has below the lowest energy that is counted, as in the 2s bands of N, O and F, is left out, so its count can be short.", "Energies are from the Fermi level, and states are counted down to −12 eV, or −17 for Bi 6s. A shell may have gaps between its marks, so its centre is a mean and needn't be a level. Weight in a distant band can pull a mark far out, and the centre too.", "Densities of states are of both spins, and are converged to about 5%, except beside narrow peaks and in dips. Those at the Fermi level are averaged over about 0.1 eV, so beside a steep edge they take in its tail.", "The rest of the states lies in shells that aren't named, such as most elements' outer s, or in no orbital, as between the atoms. Most metals' empty p shells aren't projected on, so their neighbours' counts and shares take in part of that weight.", "The empty d shell of Ca is projected on for the shares, and not for the counts.", "The d shell of Ca is wide enough to take in part of the neighbours' states, so its weight at the Fermi level can be too high.", "These states are calculated without spin–orbit coupling, which would split Bi 6p."], "caution": "The crystal's structure or ground state is in some doubt; see the notes after the results.", "values": {"filled_shells": {"Bi 6s": {"electrons_per_atom": 1.5, "centre_eV": -9.2, "lower_mark_eV": -10.8, "upper_mark_eV": -1.1}, "Bi 6p": {"electrons_per_atom": 1.2, "centre_eV": -4.85, "lower_mark_eV": -5.6, "upper_mark_eV": -3.6}, "O 2p": {"electrons_per_atom": 5.1, "centre_eV": -3.21, "lower_mark_eV": -5.6, "upper_mark_eV": -2.0}}, "states_at_the_fermi_level_per_eV_per_atom": 0.14, "mean_states_per_eV_per_atom_in_ranges_from_the_fermi_level": {"−1.5 to 0 eV": 0.13, "−0.3 to 0 eV": 0.37, "0 to 0.3 eV": 0.33, "0 to 1.5 eV": 0.13}, "shares_at_the_fermi_level_percent": {"O 2p": 66, "Bi 6s": 25, "Ca 3d": 4, "Bi 6p": 2, "the rest": 3}, "states_at_the_fermi_level_per_eV_per_atom_of_its_element": {"Ca 3d": 0.028, "Bi 6s": 0.17, "Bi 6p": 0.011, "O 2p": 0.15}}, "structure": {"cell": {"a": 5.895, "c": 15.024}, "sites": [["Ca", "6c", 0, 0, 0.1372], ["Bi", "6c", 0, 0, 0.3548], ["O", "18f", 0.0118, 0.2923, 0.2553]], "relaxed_in": "r²SCAN", "starting_structure": "a calculated one from the Open Quantum Materials Database"}, "ground_state": {"method": "r²SCAN", "program": "our DFT code", "energy_above_hull_meV_per_atom": 74, "magnetic_order": "none"}, "notes_on_the_results": {"notes": ["Within 1.5 eV of the Fermi level the density of states, per eV and atom and averaged over about 0.1 eV, is highest (0.47) at −0.20 eV. It stays above half of that from −0.42 to −0.08 eV. Within 1.5 eV of the Fermi level it is lowest (0.000) at the upper end of that range.", "The remaining notes are on the crystal's structure and ground state.", "The crystal lies 74 meV per atom above another structure of this formula, one from OQMD in space group R3.", "The ground state's bands, in r²SCAN, touch or overlap only slightly, and that functional can close a real gap."]}, "run_times": {"this_property": ["Our DFT code, r²SCAN single point with density of states, 2 runs (10 atoms, 8×8×8 k-mesh, 14×14×14 k-mesh for the density of states): 20 to 22 s each on 16 vCPUs (AMD EPYC).", "Of these, the runs added for the analysis of the shells (methods run: r²SCAN) used 5.3 vCPU-minutes.", "Of these, the runs added for the analysis of the Fermi level (methods run: r²SCAN) used 5.9 vCPU-minutes.", "A calculation may also rest on runs that weren't added for it."]}}